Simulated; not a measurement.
{"formula": "Eu2SeI2", "space_group": "R-3m", "property": "effective masses", "method": {"name": "r²SCAN+rVV10 without spin–orbit coupling or phonons, as the bare bands' conductivity masses, averaged over each edge's carriers at 300 K", "program": "The DFT code and BoltzTraP2 26.3.1", "known_error": "We have no test on magnets or on bands as narrow as its holes', whose masses depend strongly on the functional, and whose real carriers often hop as small polarons."}, "notes": ["A carrier's mass is the harmonic mean over directions.", "The distance to the next band is the least at one k-point, among the states within 0.1 eV of the edge.", "A density-of-states mass is that of one band with both spins which would hold as many carriers.", "Spin–orbit coupling splits a degenerate valence top, and can make the holes' density-of-states mass lighter.", "The moments are held in their order, which a real crystal may have lost at 300 K. Another order, even of nearly the same energy, can halve or double a heavy mass.", "r²SCAN+rVV10 puts europium's filled 4f states too high, so the holes here may be theirs where a real crystal's aren't.", "Coordinates of k are in the reciprocal axes of the conventional cell.", "The remaining notes are on the crystal's structure and ground state.", "r²SCAN can make the volume of a compound of divalent Eu 5% too small.", "r²SCAN puts europium's filled 4f states too high, so the real gap may be much wider than r²SCAN's.", "With spin–orbit coupling a gap in r²SCAN+rVV10 is usually too narrow, so it needn't be nearer the real one than the gap without.", "r²SCAN+rVV10 can choose the wrong magnetic order, or give one to a crystal that really has none."], "caution": "Some of these results are doubtful; see the notes after them.", "values": {"electron_mass_mₑ": 0.56, "electron_masses_by_direction_mₑ": {"in the ab plane": 0.38, "along c": 27}, "electron_density_of_states_mass_mₑ": 1.6, "effective_density_of_conduction_states_at_300_K_per_cm3": 5e+19, "conduction_bottom_at": "zone-boundary point k = (0.5, 0, 0.5)", "distance_to_the_next_conduction_band_of_its_spin_eV": 1.74, "distance_to_the_conduction_bottom_of_the_other_spin_eV": 0.53, "hole_mass_mₑ": 6.0, "hole_masses_by_direction_mₑ": {"in the ab plane": 4.2, "along c": 36}, "hole_density_of_states_mass_mₑ": 5.6, "effective_density_of_valence_states_at_300_K_per_cm3": 3.3e+20, "valence_top_at": "Γ", "distance_to_the_next_valence_band_of_its_spin_eV": 0.0, "distance_to_the_valence_top_of_the_other_spin_eV": 2.53}, "structure": {"cell": {"a": 4.446, "c": 31.926}, "sites": [["Eu", "6c", 0, 0, 0.3869], ["Se", "3a", 0, 0, 0], ["I", "6c", 0, 0, 0.2197]], "relaxed_in": "r²SCAN+rVV10", "starting_structure": "a calculated one from the Alexandria database"}, "ground_state": {"method": "r²SCAN+rVV10", "program": "dft", "energy_above_hull_meV_per_atom": 23, "magnetic_order": "ferromagnetic", "kind_of_order_is_decided_in_this_method": false}, "notes_on_the_results": {"notes": ["Spin–orbit coupling, which is left out, takes much of r²SCAN+rVV10's gap, so the real masses may be far from these, and even several times lighter.", "Two bands of one spin meet at the valence top, to within 5 meV.", "The gap of these bands, 0.18 eV, is well under HSE06's, 1.76, so their edges may be other states than the real ones, or have other shapes.", "The remaining notes are on the crystal's structure and ground state.", "The magnetic order is undecided, since the lowest states are too close to rank with confidence."]}, "run_times": {"this_property": ["r²SCAN+rVV10 single point with band energies, 6 runs (5 atoms, 338 k-points, spin-polarised): from 6 s (bands at 48 k-points) to 45 s (bands at 253 k-points) on 16 vCPUs, summing to 1.9 min.", "BoltzTraP2, band interpolation and Boltzmann transport (5 atoms, 15 bands, 713 irreducible k-points): 45 s on 4 vCPUs (AMD EPYC).", "Together these used 33 vCPU-minutes."]}}